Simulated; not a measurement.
{"material": "Be(0001) on YB-ended YB₂(11−21) (aluminium diboride structure)", "family": "metal films on borides", "design": {"metal": "Be(0001)", "substrate": "YB2(11-21):YB"}, "interface": "Be(0001) on YB-ended YB₂(11−21) (aluminium diboride structure)", "metal_structure": "hcp", "model": "A clean film on a clean face, at 0 K. It is strained to a common cell with at least six of its atoms to a layer, and never to a smaller one or a multiple of that, even where the two lattices match, so it usually meets the face at many different sites. The work of adhesion is the work to part them, or twice the metal's surface energy if that is less. The contact angle follows from it by the Young–Dupré equation.", "method": "r²SCAN+rVV10 with PAW at 450 eV, in the DFT code. The learned potential PET-MAD searched for the face's reconstruction and the film's placing, and DFT relaxed the lowest that it found, with the ceramic's lower half held and the film's outer layers rigid. There is no dipole correction. Each material's crystal and surface energy, and an insulator's band edges, were calculated once beforehand, and aren't among this design's timed runs.", "check_against_measurements": {"summary": "The work of adhesion was compared with published wetting, mostly read at second hand (Samsonov 1973, Passerone 2006 and 2007, and others). Nearly all is of liquid drops, whose works were divided by 0.78, the median ratio of the liquids' measured tensions to the calculated surface energies. On 18 pairs, changes were 1.21 J/m² off, against 1.36 for predicting none. All 18 were calculated to wet fully, though 13 were measured at over 90°, perhaps on oxidised faces. Each value is then twice the metal's surface energy, whatever the substrate. With one disputed pair, Cu on TiB₂, the method is no better than predicting no change. The height is unchecked. Those pairs are all on TiB₂, ZrB₂ and HfB₂, so the other borides are unchecked, as are films of Sb, Bi and compounds.", "properties": {"work of adhesion": {"bar": "missed, with an error in a change of 1.21 J/m² where at most 0.45 was allowed, and 55% of signs right where 80% were needed", "least_change_taken_as_resolved": "1.3 J/m²"}}}, "warnings": ["This face's ending names its highest atoms, or an ionic crystal's highest cation, which needn't make up its whole outer plane."], "work_of_adhesion_J_per_m2": 3.04, "work_to_part_J_per_m2": 3.04, "work_to_part_before_sides_relax_J_per_m2": 4.19, "work_to_part_by_PET_MAD_J_per_m2": 2.69, "given_back_as_sides_relax_J_per_m2": {"film": 0.29, "ceramic": 0.85}, "contact_angle_degrees": 58, "metal_surface_energy_J_per_m2": 1.99, "ceramic_surface_energy_mean_of_both_faces_J_per_m2": 2.2, "first_layer_above_highest_ceramic_atom_angstrom": 1.46, "first_layer_to_nearest_ceramic_atom": {"Be–Y": {"least_angstrom": 2.56, "mean_angstrom": 2.92, "film_atoms": 11, "film_atoms_near_the_least": 5, "near_means_within_angstrom": 0.35}, "Be–B": {"least_angstrom": 1.87, "mean_angstrom": 2.17, "film_atoms": 11, "film_atoms_near_the_least": 8, "near_means_within_angstrom": 0.35}}, "in_the_top_angstrom_of_a_cell_of_the_bare_face": "2 B and 1 Y", "area_angstrom2": 47.9, "film_principal_strains": [0.0386, -0.0528], "angle_as_laid_between_film_shortest_in_plane_bond_and_face_shortest_repeat_degrees": 11.4, "k_mesh": [5, 3, 1], "crystals": ["YB₂ is indexed in P6/mmm, with a = 3.294 Å, c = 3.857 Å, as DFT relaxed it. It started from the Crystallography Open Database's entry 1510853, which PET-MAD relaxed first."], "structure_relaxed_by_PET_MAD": {"cell_angstrom": [[-3.21, 4.718, 0.0], [-6.936, -4.718, 0.0], [0.0, 0.0, 26.274]], "elements": ["Y", "Y", "B", "B", "B", "B", "Y", "Y", "B", "B", "B", "B", "Y", "Y", "B", "B", "B", "B", "Y", "Y", "B", "B", "B", "B", "Y", "Y", "B", "B", "B", "B", "Y", "Y", "B", "B", "B", "B", "Be", "Be", "Be", "Be", "Be", "Be", "Be", "Be", "Be", "Be", "Be", "Be", "Be", "Be", "Be", "Be", "Be", "Be", "Be", "Be", "Be", "Be", "Be", "Be", "Be", "Be", "Be", "Be", "Be", "Be", "Be", "Be", "Be", "Be", "Be", "Be", "Be", "Be", "Be", "Be", "Be", "Be", "Be", "Be"], "positions_angstrom": [[-8.169, -2.111, 5.5], [-6.306, 2.607, 5.5], [-1.43, 0.062, 6.445], [-6.502, 0.062, 6.445], [-3.678, 3.37, 6.446], [-5.541, -1.348, 6.446], [-4.01, 0.721, 6.98], [-9.082, 0.721, 6.98], [-1.477, 1.304, 7.788], [-6.55, 1.304, 7.788], [-2.546, 2.871, 7.791], [-4.409, -1.847, 7.791], [-6.959, -1.275, 8.577], [-1.886, -1.275, 8.577], [-9.472, -0.692, 9.304], [-4.399, -0.692, 9.304], [-7.332, -3.838, 9.304], [-5.469, 0.88, 9.304], [-2.923, 1.466, 10.046], [-4.786, -3.258, 10.016], [-8.445, -1.119, 10.837], [-3.33, -1.103, 10.766], [-7.339, -2.704, 10.807], [-5.478, 1.998, 10.793], [-5.911, -0.527, 11.749], [-3.994, 4.138, 11.797], [-3.38, 0.041, 12.088], [-8.408, 0.126, 12.238], [-4.459, 1.982, 13.888], [-6.006, -3.6, 13.665], [-8.691, -2.544, 13.189], [-6.874, 2.34, 13.03], [-6.263, -3.149, 12.086], [-4.372, 1.535, 12.239], [-7.725, 0.05, 13.826], [-3.902, 0.253, 13.648], [-3.912, 1.037, 15.41], [-2.201, -0.253, 15.258], [-3.616, 3.113, 15.325], [-6.205, 0.166, 15.094], [-4.354, -1.074, 15.337], [-5.69, 2.323, 15.419], [-8.401, -0.807, 15.413], [-6.562, -2.043, 15.241], [-8.037, 1.357, 15.302], [-8.77, -2.854, 15.727], [-7.068, -4.145, 15.31], [-5.301, 1.043, 17.162], [-3.481, -0.226, 17.179], [-4.903, 3.208, 17.18], [-7.472, 0.195, 17.179], [-5.68, -1.095, 17.098], [-3.879, -2.382, 17.135], [-9.645, -0.691, 17.154], [-7.793, -1.929, 17.243], [-6.058, -3.255, 17.162], [-3.163, 1.91, 17.265], [-8.234, -4.104, 17.244], [-4.004, 0.987, 18.99], [-2.206, -0.3, 18.99], [-3.618, 3.132, 18.99], [-6.187, 0.129, 18.99], [-4.39, -1.157, 18.99], [-5.802, 2.274, 18.99], [-8.37, -0.728, 18.99], [-6.573, -2.015, 18.99], [-7.985, 1.416, 18.99], [-8.756, -2.873, 18.99], [-6.959, -4.16, 18.99], [-5.331, 1.13, 20.774], [-3.533, -0.157, 20.774], [-4.945, 3.275, 20.774], [-7.514, 0.272, 20.774], [-5.717, -1.014, 20.774], [-3.919, -2.301, 20.774], [-9.698, -0.586, 20.774], [-7.9, -1.872, 20.774], [-6.102, -3.159, 20.774], [-3.148, 1.988, 20.774], [-8.286, -4.017, 20.774]]}, "structure_relaxed_by_DFT": {"cell_angstrom": [[-3.21, 4.718, 0.0], [-6.936, -4.718, 0.0], [0.0, 0.0, 26.274]], "elements": ["Y", "Y", "B", "B", "B", "B", "Y", "Y", "B", "B", "B", "B", "Y", "Y", "B", "B", "B", "B", "Y", "Y", "B", "B", "B", "B", "Y", "Y", "B", "B", "B", "B", "Y", "Y", "B", "B", "B", "B", "Be", "Be", "Be", "Be", "Be", "Be", "Be", "Be", "Be", "Be", "Be", "Be", "Be", "Be", "Be", "Be", "Be", "Be", "Be", "Be", "Be", "Be", "Be", "Be", "Be", "Be", "Be", "Be", "Be", "Be", "Be", "Be", "Be", "Be", "Be", "Be", "Be", "Be", "Be", "Be", "Be", "Be", "Be", "Be"], "positions_angstrom": [[-8.169, -2.111, 5.5], [-6.306, 2.607, 5.5], [-1.43, 0.062, 6.445], [-6.502, 0.062, 6.445], [-3.678, 3.37, 6.446], [-5.541, -1.348, 6.446], [-4.01, 0.721, 6.98], [-9.082, 0.721, 6.98], [-1.477, 1.304, 7.788], [-6.55, 1.304, 7.788], [-2.546, 2.871, 7.791], [-4.409, -1.847, 7.791], [-6.959, -1.275, 8.577], [-1.886, -1.275, 8.577], [-9.472, -0.692, 9.304], [-4.399, -0.692, 9.304], [-7.332, -3.838, 9.304], [-5.469, 0.88, 9.304], [-2.927, 1.47, 10.03], [-4.789, -3.266, 10.003], [-8.425, -1.13, 10.823], [-3.333, -1.103, 10.746], [-7.355, -2.714, 10.806], [-5.482, 2.011, 10.77], [-5.916, -0.541, 11.747], [-4.009, 4.134, 11.754], [-3.398, 0.034, 12.076], [-8.406, 0.107, 12.21], [-4.46, 1.973, 13.854], [-6.007, -3.636, 13.681], [-8.691, -2.571, 13.155], [-6.878, 2.339, 12.997], [-6.246, -3.166, 12.088], [-4.376, 1.548, 12.214], [-7.691, 0.06, 13.79], [-3.918, 0.238, 13.639], [-3.896, 1.055, 15.383], [-2.222, -0.243, 15.263], [-3.644, 3.124, 15.292], [-6.193, 0.194, 15.023], [-4.349, -1.069, 15.291], [-5.692, 2.337, 15.386], [-8.442, -0.778, 15.369], [-6.629, -2.034, 15.231], [-8.05, 1.372, 15.263], [-8.793, -2.82, 15.697], [-7.122, -4.138, 15.275], [-5.304, 1.039, 17.139], [-3.498, -0.231, 17.163], [-4.918, 3.207, 17.16], [-7.465, 0.196, 17.153], [-5.691, -1.099, 17.066], [-3.88, -2.39, 17.117], [-9.655, -0.705, 17.13], [-7.784, -1.932, 17.216], [-6.054, -3.265, 17.14], [-3.174, 1.905, 17.252], [-8.244, -4.093, 17.217], [-4.01, 0.988, 18.972], [-2.212, -0.299, 18.972], [-3.624, 3.132, 18.972], [-6.193, 0.13, 18.972], [-4.395, -1.157, 18.972], [-5.807, 2.274, 18.972], [-8.376, -0.728, 18.972], [-6.579, -2.015, 18.972], [-7.99, 1.416, 18.972], [-8.762, -2.873, 18.972], [-6.964, -4.159, 18.972], [-5.337, 1.131, 20.758], [-3.539, -0.156, 20.758], [-4.951, 3.275, 20.758], [-7.52, 0.273, 20.758], [-5.722, -1.014, 20.758], [-3.925, -2.301, 20.758], [-9.703, -0.585, 20.758], [-7.906, -1.872, 20.758], [-6.108, -3.158, 20.758], [-3.153, 1.988, 20.758], [-8.291, -4.016, 20.758]]}, "notes_on_the_results": {"warnings": ["The ceramic's top, from which the height is taken, is at its highest B, and 0.29 Å above the bare face's. Of the atoms in its outer 1 Å, 3 of 4 B have risen by 0.22 to 0.68 Å and 2 of 2 Y have sunk by 0.39 to 0.55 Å. The rest have kept their heights within 0.1 Å."]}, "run_times": ["search of a film's placings with PET-MAD (80 atoms): 171 s on 16 vCPUs (AMD EPYC).", "r²SCAN+rVV10 relaxation of a slab, 5 runs (36 to 80 atoms): 26 to 180 s each on 16 vCPUs (AMD EPYC, Intel Xeon)."]}